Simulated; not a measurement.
{"formula": "BaCu2O2", "space_group": "I4_1/amd", "property": "self-trapping of a carrier as a small polaron", "of": {"carrier": "hole"}, "method": {"name": "r²SCAN supercell at one k-point, searched from several distortions in PBEsol, with the carrier's self-interaction avoided by taking its energy from an orbital of the distorted, neutral cell and its forces from a run with a twentieth of it", "program": "VASP 6.6.1, with our DFT code for the permittivities", "known_error": "In 34 cases in oxides and halides, of which only three were free holes, it agreed with measurement on whether a carrier traps itself."}, "notes": ["The supercell has 50 atoms, and its images lie 10.0 Å apart. In that cell, at one mean-value k-point, away from Γ, VASP relaxed three starting distortions with PBEsol, in which none bound the hole, and then the likeliest of them with r²SCAN. In r²SCAN, at that k-point, the undistorted cell's highest filled orbital is 84% on Cu and 14% on O, counting only what lies within spheres about the atoms.", "A starting distortion around a single atom was calculated for Cu and O, and for no other element.", "The remaining notes are on the crystal's structure and ground state.", "r²SCAN puts Cu's and Ag's filled d levels too high, so such a compound's gap is typically 0.8 to 1.5 eV too narrow, and can close."], "values": {"trapping_energy_eV": 0.0}, "structure": {"origin_choice": 2, "cell": {"a": 5.729, "c": 10.033}, "sites": [["Ba", "4a", 0, 0.75, 0.125], ["Cu", "8d", 0, 0, 0.5], ["O", "8e", 0, 0.25, 0.1372]], "relaxed_in": "r²SCAN", "starting_structure": "a measured one from the Crystallography Open Database"}, "ground_state": {"method": "r²SCAN", "program": "our DFT code", "energy_above_hull_meV_per_atom": 0, "magnetic_order": "none"}, "notes_on_the_results": {"notes": ["No self-trapped hole was found. From the likeliest starting structure it spread too far to count as localised in both functionals, even when the forces that it exerts on the atoms were artificially increased. So the trapping energy is given as 0. A large polaron, wider than the cell, isn't ruled out."]}, "run_times": {"this_property": ["Our DFT code, r²SCAN single point (10 atoms, 75 k-points): 9 s on 4 vCPUs (Intel Xeon Platinum 8259CL).", "Our DFT code, r²SCAN DFPT Γ-point phonons, permittivity and Born charges with their ground state (10 atoms, 5×5×5 k-mesh, 5×5×5 k-mesh for the density and further k-points of its own for the field's response): 31 s on 16 vCPUs (AMD EPYC).", "pydefect, finite-size charge corrections, 2 runs: 2 s each on 4 vCPUs (AMD EPYC)."]}}